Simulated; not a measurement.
{"formula": "Sr3PbO", "space_group": "Pm-3m", "property": "Seebeck coefficient against doping and temperature", "of": {"carriers": "holes"}, "method": {"name": "Boltzmann equation at a constant relaxation time, on r²SCAN's bands with spin–orbit coupling and without rVV10", "program": "The DFT code and BoltzTraP2 26.3.1", "known_error": "In our tests on six undoped semimetals at 300 K, it had the wrong sign in four, and missed the measured coefficients by 9 to 177 μV/K. In later tests with the DFT code on ScAs and WSi₂, whose bands overlap by over 1 eV, it had the right signs, and missed their small coefficients by up to 7 μV/K. In our tests on 18 doped crystals with gaps under 1 eV in r²SCAN, it missed 76 measured coefficients by 24 μV/K in the median, and nine in ten by under 100."}, "notes": ["BoltzTraP2 interpolated the bands from 87 k-points that symmetry leaves distinct, and misses further points near the edges by about 1 meV.", "The undoped values hang on the gap, and the coefficient above all on the assumption that electrons and holes have the same relaxation time.", "Each mass is that of one parabolic band with as many holes and the same conductivity or Seebeck coefficient. Those are of the holes alone, and count the undoped crystal's own among them.", "While one sign of carrier conducts, the coefficient depends on how the relaxation time changes with energy, and not on its length. The second set of values has scattering in proportion to the density of states, which in doped crystals missed measurements by more, nearly always falling short, and sometimes had the wrong sign.", "Doping only moves the Fermi level in the static crystal's bands, which is crude at 10²¹ per cm³. Phonon drag and polarons are left out, and whether the crystal can be so doped or so heated isn't calculated."], "caution": "Some of these results are doubtful; see the notes after them.", "structure": {"cell": {"a": 5.14}, "sites": [["Sr", "3c", 0, 0.5, 0.5], ["Pb", "1a", 0, 0, 0], ["O", "1b", 0.5, 0.5, 0.5]], "relaxed_in": "r²SCAN+rVV10", "starting_structure": "a measured one from the Crystallography Open Database"}, "values": {"net_doping_per_cm3": [1e+18, 1e+19, 1e+20, 1e+21], "seebeck_coefficient_microvolt_per_K": {"300 K": [67, 140, 42, null], "600 K": [36, 86, 81, null], "900 K": [34, 56, 104, null]}, "seebeck_coefficient_with_scattering_by_density_of_states_microvolt_per_K": {"300 K": [26, 45, 12, null], "600 K": [50, 60, 31, null], "900 K": [56, 59, 42, null]}, "conductivity_over_relaxation_time_1e18_per_ohm_m_s": {"300 K": [0.98, 2.3, 15, null], "600 K": [3.3, 3.8, 14, null], "900 K": [6.3, 6.5, 13, null]}, "undoped_seebeck_coefficient_microvolt_per_K": {"300 K": 22, "600 K": 30, "900 K": 32}, "undoped_seebeck_coefficient_with_scattering_by_density_of_states_microvolt_per_K": {"300 K": 17, "600 K": 49, "900 K": 56}, "undoped_conductivity_over_relaxation_time_1e18_per_ohm_m_s": {"300 K": 0.93, "600 K": 3.3, "900 K": 6.2}, "undoped_carriers_of_each_sign_per_cm3": {"300 K": 1.9e+18, "600 K": 1.1e+19, "900 K": 2.7e+19}, "fermi_level_below_the_valence_band_top_eV": {"300 K": [0.0, 0.05, 0.21, null], "600 K": [0.01, 0.03, 0.2, null], "900 K": [0.02, 0.04, 0.18, null]}, "conductivity_mass_in_electron_masses": {"300 K": [0.1, 0.13, 0.19, null], "600 K": [0.15, 0.16, 0.21, null], "900 K": [0.19, 0.2, 0.23, null]}, "seebeck_mass_in_electron_masses": {"300 K": [0.26, 0.3, 0.3, null], "600 K": [0.31, 0.31, 0.31, null], "900 K": [0.32, 0.32, 0.33, null]}, "highest_power_factor_over_relaxation_time_1e10_W_per_m_K2_s": {"300 K": 5.2, "600 K": 9.9, "900 K": 15}, "doping_at_that_power_factor_per_cm3": {"300 K": 2e+19, "600 K": 6e+19, "900 K": 1e+20}, "seebeck_coefficient_at_that_power_factor_microvolt_per_K": {"300 K": 119, "600 K": 103, "900 K": 95}, "with_a_coefficient_of_at_least_100_microvolt_per_K": {"highest_power_factor_over_relaxation_time_1e10_W_per_m_K2_s": {"900 K": 15}, "doping_at_that_power_factor_per_cm3": {"900 K": 1e+20}, "seebeck_coefficient_at_that_power_factor_microvolt_per_K": {"900 K": 101}}, "gap_of_these_bands_eV": 0.02}, "ground_state": {"method": "r²SCAN+rVV10", "program": "dft", "energy_above_hull_meV_per_atom": 0, "magnetic_order": "none"}, "notes_on_the_results": {"notes": ["The undoped crystal's own electrons and holes change the coefficient by 10 μV/K or more up to 10¹⁹ per cm³ at 300 K, up to 10¹⁹ at 600 K and up to 10²⁰ at 900 K, and the second set's often at heavier doping and lower temperature too. Those values hang on the gap, and on giving electrons and holes the same relaxation time. r²SCAN usually makes a gap too narrow. HSE06 gives these bands a gap of 0.02 eV.", "The bands have a gap of 0.02 eV, against a gap or overlap of under 0.05 eV without spin–orbit coupling. A narrow gap or an overlap can change much with the method, and these results with it.", "Within 0.3 eV of their top, the valence bands have maxima at a point near k = (0.1, 0, 0) (6 valleys) and at Γ (one valley, 0.08 eV lower). Here k is in the reciprocal axes of the conventional cell. Valleys with a barrier of under 15 meV between them count as one.", "If the real crystal has a gap, even HSE06 may leave it too narrow or closed, since the structure was relaxed without one, which can move the bonds that set it.", "A null Seebeck coefficient at one doping is where the Fermi level would lie over 0.5 eV beyond the gap, which wasn't calculated.", "The highest power factor is sought among the dopings of 10¹⁷ to 10²¹ per cm³ that give the coefficient the carriers' own sign, and leave the Fermi level within 0.5 eV of the gap. At 900 K its coefficient is under 100 μV/K in size, so the carriers' own conduction of heat would leave a poor thermoelectric.", "The remaining notes are on the crystal's structure and ground state.", "The ground state's bands, in r²SCAN+rVV10, touch or overlap only slightly, and that functional can close a real gap."]}, "run_times": {"this_property": ["r²SCAN single point, 2 runs (5 atoms): 4 s (5×5×5 k-mesh) and 6 s (686 k-points) on 4 vCPUs.", "r²SCAN single point with band energies, 3 runs (5 atoms, 500 k-points): from 4 s (bands at 2 k-points) to 11 s (bands at 204 k-points) on 4 vCPUs (AMD EPYC), summing to 21 s.", "r²SCAN+SOC single point with band energies, 3 runs (5 atoms, 500 k-points): from 6 s (bands at 35 k-points) to 9 s (bands at 38 k-points) on 16 vCPUs (AMD EPYC), summing to 22 s.", "r²SCAN+SOC single point with band energies (5 atoms, 500 k-points, bands at 18 k-points): 13 s on 4 vCPUs (AMD EPYC).", "BoltzTraP2, band interpolation and Boltzmann transport (5 atoms, 9 bands, 87 irreducible k-points): 6 s on 4 vCPUs (AMD EPYC).", "BoltzTraP2, band interpolation and search for valleys (5 atoms, 9 bands, 87 irreducible k-points): 6 s on 4 vCPUs (AMD EPYC).", "Together these used 9.6 vCPU-minutes."]}}